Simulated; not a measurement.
{"formula": "KLiYF5", "space_group": "P2_1/c", "property": "point defect", "of": {"defect": "Zr on Y's site"}, "method": {"name": "DD-RSH-CAM supercell at one k-point, with the atoms held where r²SCAN left them after a search in PBEsol, and corrected for its size", "program": "VASP 6.6.1, with our DFT code for the band gap and the permittivities, and pydefect 0.10.1 for the correction", "known_error": "Seventeen donors' levels were 0.19 eV from measured ones on average, but the six deeper than 0.1 eV were 0.4 off and the worst 1.7."}, "notes": ["Charges from +1 to −1 were calculated, in a supercell of 96 atoms whose images lie 10.6 Å apart. There, at one mean-value k-point, away from Γ, VASP relaxed eleven defect structures with PBEsol, and then, with r²SCAN, the best at each charge that the defect held. A relaxation stops, often at its first step in the second functional, once it is predicted to gain under 4 meV more in the first or 8 meV in the second, and that gain is counted. One that runs out of steps may have up to 50 meV left. The size correction (after Kumagai and Oba) uses a static permittivity of 6.5 to 6.7 by axis.", "VASP then ran DD-RSH-CAM on three of the defect's structures and on the perfect cell, with the atoms held. Those are the states that were stable in r²SCAN or might become so, with any other spin that lay lowest in PBEsol but that neither of the two could hold, and the hybrid hasn't tested any other charge. The valence-band top is the perfect cell's highest level, moved by r²SCAN's step from its k-point to the true top, and the gap of 13.7 eV is DD-RSH-CAM's by our DFT code. DD-RSH-CAM's share of exact exchange falls from 100% at short range to 47% at long range, which is the inverse of the crystal's electronic permittivity, and is half way between at 0.3 Å.", "Where Zr has a partly filled d or f shell, its levels are less sure, since its structures and spins come from semilocal functionals, and a hybrid too can misplace such a shell.", "Only the nearest neighbours are listed, so longer bonds may be left out.", "The remaining notes are on the crystal's structure and ground state.", "The gap of a halide in r²SCAN is typically 25 to 35% too narrow, by our tests."], "caution": "Some of these results are doubtful; see the notes after them.", "structure": {"cell": {"a": 6.447, "b": 11.697, "c": 6.269, "beta": 113.58}, "sites": [["K", "4e", 0.0551, 0.1508, 0.0408], ["Li", "4e", 0.4394, 0.745, 0.5391], ["Y", "4e", 0.3176, 0.5026, 0.18], ["F", "4e", 0.044, 0.5095, 0.8249], ["F", "4e", 0.276, 0.6966, 0.2218], ["F", "4e", 0.2908, 0.175, 0.7834], ["F", "4e", 0.3345, 0.5331, 0.549], ["F", "4e", 0.4619, 0.1058, 0.4627]], "relaxed_in": "r²SCAN", "starting_structure": "a measured one from the Crystallography Open Database"}, "values": {"host_band_gap_eV": 13.69, "stable_charges": [1, 0, -1], "transition_levels": [{"charges": "+1/0", "above_valence_band_eV": 10.13, "below_conduction_band_eV": 3.56}, {"charges": "0/-1", "above_valence_band_eV": 12.91, "below_conduction_band_eV": 0.77}]}, "ground_state": {"method": "r²SCAN", "program": "our DFT code", "energy_above_hull_meV_per_atom": 0, "magnetic_order": "none"}, "notes_on_the_results": {"notes": ["As the Fermi level rises through the gap, the defect's charge goes from +1 to 0, then −1. (+1/0) lies 10.13 eV above the valence-band top and 3.56 eV below the conduction-band bottom. (0/−1) lies 12.91 eV above the valence-band top and 0.77 eV below the conduction-band bottom.", "Counting from the valence-band top, the study from r²SCAN's energies, in HSE06's gap of 9.6 eV, has (+1/0) at 7.25 eV; (0/−1) at 9.37 eV. That puts (+1/0) 2.32 eV and (0/−1) 0.20 eV below HSE06's conduction-band bottom.", "At a charge of +1, it has 8 F at 2.06 to 2.18 Å, where Y had 8 F at 2.20 to 2.32 Å. At a charge of 0, with one unpaired electron and 95% of the atoms' spin on one Zr, it has 8 F at 2.16 to 2.30 Å, where Y had 8 F at 2.20 to 2.32 Å. At a charge of −1, it has 8 F at 2.13 to 2.46 Å, where Y had 8 F at 2.20 to 2.32 Å, and one F atom has moved 0.8 Å off its site.", "In the study in r²SCAN, the last electron at a charge of −1 is bound hardly more deeply, if at all, than one that traps itself in the perfect crystal, which gains 0.84 eV with its self-interaction avoided. So it may belong or pass to the host, and that charge may not be stable. In our tests on seven alkali halides, DD-RSH-CAM's gap was within 0.45 eV of the measured one in five, and 0.8 and 1.3 eV too wide in the two fluorides. So this gap may be too wide, and levels may lie nearer one edge or both than is given."]}, "run_times": {"this_property": ["Our DFT code, r²SCAN DFPT permittivity and Born charges with their ground state (32 atoms, 24 k-points, further k-points of its own for the field's response): 25 s on 16 vCPUs (AMD EPYC).", "Our DFT code, RPA@r²SCAN dielectric matrix at one q-point with its ground state (32 atoms, 3 k-points, 1,808 empty bands, 150 eV screening cutoff): 2.2 min on 16 vCPUs (Intel Xeon).", "Our DFT code, DD-RSH-CAM single point (32 atoms, 12 k-points): 1.9 min on 16 vCPUs (Intel Xeon).", "Our DFT code, DD-RSH-CAM's screened stand-in single point with band energies (32 atoms, 12 k-points, bands at 3 k-points): 2.2 min on 16 vCPUs (Intel Xeon).", "Our DFT code, r²SCAN single point (32 atoms, 24 k-points): 24 s on 4 vCPUs (Intel Xeon).", "Our DFT code, HSE06 single point with band energies (32 atoms, 12 k-points, bands at 3 k-points): 2.0 min on 16 vCPUs (Intel Xeon).", "Our DFT code, r²SCAN single point with band energies (32 atoms, 48 k-points, bands at 4 k-points): 14 s on 16 vCPUs (Intel Xeon).", "Our DFT code, r²SCAN DFPT Γ-point phonons, permittivity and Born charges with their ground state (32 atoms, 24 k-points, further k-points of its own for the field's response): 87 s on 16 vCPUs (AMD EPYC).", "pydefect, finite-size charge corrections, 12 runs: 2 to 3 s each on 4 vCPUs (AMD EPYC), summing to 26 s.", "Its runs, timed or not, include those on the perfect crystal, and the semilocal search for the defect's structures."]}}